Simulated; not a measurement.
{"formula": "K2NaErBr6", "space_group": "P2_1/c", "property": "relaxed structure and formation energy", "method": {"name": "r²SCAN+rVV10", "program": "our DFT code"}, "notes": ["A learned potential took the relaxation's first steps, and DFT finished it. No distortion of lower symmetry was looked for, except any that an order of spins or orbitals brings, so the crystal may be unstable against one.", "The hull is built from a list of measured and predicted phases of these elements, in the same method. Most of those were relaxed by a learned potential and then loosely by DFT, which in a few left the potential's cell as it was.", "A label such as Br1 counts that element's sites, in the structure's order.", "Our list of phases has no other structure of this formula, so none was compared.", "Er is calculated as trivalent, with its 4f electrons held in the core, so their moment and levels are left out. Its PAW file is pslibrary's, regenerated with an added f projector that was set by agreement with VASP.", "Holding 4f in the core leaves false steps in formation energy from one lanthanide to the next. The energy above the hull mostly cancels these steps. A frozen 4f shell overstates the lanthanides' contraction. In our r²SCAN tests against measured cells, insulators' volumes were typically 2% too large with Pr or Nd and 1 to 2% too small with Dy to Tm, against 0.5% too large with Y, La or Lu.", "The gap in r²SCAN+rVV10 is usually too narrow, but the 4f levels that are left out, above all Pr's and Tb's, can really lie inside a wide gap, and make the real one narrower still."], "values": {"formation_energy_eV_per_atom": -2.039, "energy_above_hull_meV_per_atom": 0, "band_gap_eV": 5.22, "gap_is_direct": false, "least_direct_gap_eV": 5.23, "density_g_per_cm3": 3.93, "volume_Å3_per_atom": 31.59, "magnetic_order_without_4f_moments": "none", "dimensions_of_bonding": 3, "is_polar": false, "nearest_neighbours_Å": {"Er–Br": 2.75, "Na–Br": 2.88, "K–Br": 3.25}, "neighbours": {"K": "8 Br at 3.25 to 3.75 Å [1 more Br at 4.35 Å]", "Na": "6 Br (2 at 2.88, 2 at 2.92 and 2 at 2.93 Å) [NaBr₆ octahedron]", "Er": "6 Br (2 at 2.75, 2 at 2.76 and 2 at 2.77 Å) [ErBr₆ octahedron]", "Br1": "1 Er at 2.76 Å, 1 Na at 2.93 Å and 3 K (1 at 3.26, 1 at 3.45 and 1 at 3.71 Å)", "Br2": "1 Er at 2.77 Å, 1 Na at 2.92 Å and 3 K (1 at 3.30, 1 at 3.47 and 1 at 3.75 Å)", "Br3": "1 Er at 2.75 Å, 1 Na at 2.88 Å and 2 K at 3.25 and 3.26 Å"}, "lowest_mixture_of_other_formulas": [{"formula": "K2ErBr5", "space_group": "Pnma", "share_of_atoms": 0.8, "formation_energy_eV_per_atom": -2.099, "structure_is_by_analogy": true}, {"formula": "NaBr", "space_group": "Fm-3m", "share_of_atoms": 0.2, "formation_energy_eV_per_atom": -1.8, "structure_is_from": "the Materials Project"}], "energy_above_that_mixture_meV_per_atom": 0}, "structure": {"cell": {"a": 7.385, "b": 7.944, "c": 12.977, "beta": 123.92}, "sites": [["K", "4e", 0.2171, 0.0862, 0.7495], ["Na", "2a", 0, 0, 0], ["Er", "2d", 0.5, 0, 0.5], ["Br", "4e", 0.1408, 0.1843, 0.448], ["Br", "4e", 0.2698, 0.7025, 0.4472], ["Br", "4e", 0.3638, 0.0252, 0.2553]], "relaxed_in": "r²SCAN+rVV10", "before_relaxation": {"source": "a calculated one from the Alexandria database", "space_group": "P2_1/c", "cell": {"a": 7.7, "b": 8.088, "c": 13.325, "beta": 124.47}, "sites": [["K", "4e", 0.2201, 0.076, 0.7463], ["Na", "2a", 0, 0, 0], ["Er", "2d", 0.5, 0, 0.5], ["Br", "4e", 0.1563, 0.1903, 0.4484], ["Br", "4e", 0.2606, 0.7124, 0.4446], ["Br", "4e", 0.3654, 0.0291, 0.258]]}}, "notes_on_the_results": {"notes": ["Through its 6 Br, Na shares corners with 6 Er. Through its 6 Br, Er shares corners with 6 Na. That count leaves out K.", "The formation energy is relative to bcc K, bcc Na, hcp Er (taken without spin, though weak 5d moments would lower that metal by about 20 meV per atom in r²SCAN with 4f frozen) and solid Br₂.", "No moments survive from a start with parallel spins.", "The band gap is indirect, from Γ to the zone-boundary point k = (0.5, 0, 0). The least direct gap lies at Γ. Here k is in the reciprocal axes of the conventional cell."], "on_the_method": {"known_error": "On compounds with a large volume per atom in our tests, it missed measured formation enthalpies by 0.06 eV per atom and volumes by 1.7% on average. Its competing phases and elements may have used any of our builds. Put on one zero, their energies agreed within 0.13 meV per atom in nine of ten, but about one magnetic run in fifty ended in another state."}}, "run_times": {"relaxation_and_ground_state": ["The learned potential PET-OMat, first guess at the structure, which DFT may not use (20 atoms): 10 s on 4 vCPUs (Intel Xeon).", "Our DFT code, r²SCAN+rVV10 single point, 2 runs (20 atoms): 12 s (18 k-points, spin-polarised) and 25 s (72 k-points) on 16 vCPUs (Intel Xeon).", "Our DFT code, r²SCAN+rVV10 relaxation (20 atoms, 18 k-points, 5 steps): 6 s on 16 vCPUs (AMD EPYC).", "Our DFT code, r²SCAN+rVV10 single point with band energies, 2 runs (20 atoms, 18 k-points): 12 s (bands at 68 k-points) and 17 s (bands at 28 k-points) on 16 vCPUs (AMD EPYC).", "Together these used 20 vCPU-minutes."]}}